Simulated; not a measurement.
{"formula": "NaCa2ReN4", "space_group": "Pmn2_1", "property": "band gap", "method": {"name": "HSE06, without phonons or spin–orbit coupling, but for the values that name the coupling", "program": "dft", "known_error": "In our tests on 150 semiconductors to which it gave 1 to 4 eV, HSE06 missed the measured gap by 0.3 eV on average, and was up to about 1 eV too narrow in ionic ones."}, "notes": ["The change that spin–orbit coupling makes to the gap is from HSE06 made self-consistent with it.", "In our tests on 16 gaps under 4 eV, HSE06 with the coupling was 0.2 eV narrower than measured on average, and it can be 1 eV narrower in an ionic crystal.", "Coordinates of k are in the reciprocal axes of the conventional cell."], "structure": {"cell": {"a": 7.893, "b": 6.257, "c": 5.289}, "sites": [["Na", "2a", 0, 0.1695, 0], ["Ca", "4b", 0.2433, 0.3109, 0.4998], ["Re", "2a", 0, 0.8206, 0.4574], ["N", "2a", 0, 0.1015, 0.5473], ["N", "2a", 0, 0.8157, 0.1192], ["N", "4b", 0.1964, 0.6842, 0.5486]], "relaxed_in": "r²SCAN", "starting_structure": "a calculated one from the Alexandria database"}, "values": {"band_gap_eV": 3.85, "gap_type": "indirect", "valence_top_at": "zone-boundary point k = (0.5, 0, 0.5)", "conduction_bottom_at": "zone-boundary point k = (0.5, 0.5, 0.5)", "least_direct_gap_eV": 3.94, "least_direct_gap_at": "zone-boundary point k = (0.5, 0.5, 0.5)", "band_gap_with_spin_orbit_eV": 3.78, "least_direct_gap_with_spin_orbit_eV": 3.87}, "ground_state": {"method": "r²SCAN", "program": "dft", "energy_above_hull_meV_per_atom": 0, "band_gap_eV": 3.12, "band_gap_with_spin_orbit_eV": 3.05, "magnetic_order": "none"}, "run_times": {"this_property": ["HSE06 single point with band energies (16 atoms, 24 k-points, bands at 6 k-points): 37 s on 16 vCPUs (Intel Xeon).", "HSE06 single point (16 atoms, 16 k-points): 10 s on 16 vCPUs (AMD EPYC).", "HSE06+SOC single point (16 atoms, 16 k-points): 2.1 min on 16 vCPUs (Intel Xeon).", "Together these used 46 vCPU-minutes."]}}